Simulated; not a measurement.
{"formula": "Cs2AgBiCl6", "space_group": "Fm-3m", "property": "dielectric response", "method": {"name": "r²SCAN perturbation theory for the field, and r²SCAN+rVV10 finite displacements for the vibrations, at 0 K", "program": "dft", "known_error": "In our tests of r²SCAN on salts of Pb or Bi, without spin–orbit coupling, the static permittivity was typically 17% from the measured one and up to 68% (12 crystals), and no electronic permittivity under 10 was compared with a measurement."}, "notes": ["The indices and the reflectance, at normal incidence, hold well below the gap and above the vibrations, and the polarisability is by Clausius and Mossotti's relation.", "Tensors have x along a and y in the plane of a and b, and a Born tensor is that of the atom at its site's listed position, with a row for each direction of the field.", "The listed frequencies are harmonic, at Γ and transverse, with each degenerate set given once. Stability away from Γ wasn't calculated.", "The remaining notes are on the crystal's structure and ground state.", "r²SCAN+rVV10 puts Cu's and Ag's filled d levels too high, so such a compound's gap is typically 1 to 2 eV too narrow, and can close.", "With spin–orbit coupling a gap in r²SCAN+rVV10 is usually too narrow, so it needn't be nearer the real one than the gap without."], "caution": "Some of these results are doubtful; see the notes after them.", "structure": {"cell": {"a": 10.719}, "sites": [["Cs", "8c", 0.25, 0.25, 0.25], ["Ag", "4a", 0, 0, 0], ["Bi", "4b", 0.5, 0.5, 0.5], ["Cl", "24e", 0.2486, 0, 0]], "relaxed_in": "r²SCAN+rVV10", "starting_structure": "a measured one from the Crystallography Open Database"}, "values": {"static_permittivity": 10.1, "electronic_permittivity": 3.88, "ionic_permittivity": 6.21, "refractive_index": 1.97, "principal_refractive_indices": [1.97, 1.97, 1.97], "birefringence": 0.0, "reflectance_below_the_gap": 0.107, "electronic_polarisability_Å3_per_formula_unit": 36.0, "static_permittivity_tensor": [[10.1, 0, 0], [0, 10.1, 0], [0, 0, 10.1]], "electronic_permittivity_tensor": [[3.88, 0, 0], [0, 3.88, 0], [0, 0, 3.88]], "born_charges_e": [{"site": "Cs", "mean": 1.31}, {"site": "Ag", "mean": 1.54}, {"site": "Bi", "mean": 4.62}, {"site": "Cl", "mean": -1.46, "tensor": [[-2.81, 0, 0], [0, -0.79, 0], [0, 0, -0.79]]}], "infrared_active_frequencies_cm-1": [46, 78, 111, 212], "permittivity_that_each_adds": [1.07, 3.05, 0.26, 1.82], "other_optical_frequencies_cm-1": [9, 43, 72, 111, 221, 286], "highest_polar_longitudinal_frequency_cm-1": 262}, "measured": ["The measured highest Raman-active phonon that isn't an LO mode is 280 cm⁻¹, by Raman spectroscopy, on a single crystal (Choudhary et al., Scientific Reports, 2025).", "A measured frequency includes anharmonicity, which a harmonic one leaves out, and a mode that the measurement doesn't see can lie higher.", "Measured: highest zone-centre phonon 282 cm⁻¹ (powder, Raman).", "Measured: highest zone-centre phonon 280 cm⁻¹ (single crystal, Raman spectroscopy at 532 nm)."], "ground_state": {"method": "r²SCAN+rVV10", "program": "dft", "energy_above_hull_meV_per_atom": 0, "magnetic_order": "none"}, "notes_on_the_results": {"notes": ["Of the 6.21 that the ions add to the mean permittivity, 3.05 comes from the vibration at 78 cm⁻¹ (kinetic energy 67% Cl and 29% Ag), 1.82 from that at 212 cm⁻¹ (86% Cl and 12% Bi) and 1.07 from that at 46 cm⁻¹ (63% Cs, 16% Bi and 15% Ag). The polar vibrations' mean frequency, weighted by what each adds and taken over inverse squares, is 76 cm⁻¹.", "The lowest optical vibration's kinetic energy is 100% Cl, and the highest one's 100% Cl.", "The lowest frequency is too near zero to tell whether the crystal would distort, since for such a vibration a real one under 20 cm⁻¹ can't be told from an imaginary one.", "The structure's symmetry forbids piezoelectricity."]}, "run_times": {"this_property": ["r²SCAN+rVV10 finite-difference Γ-point phonons with their ground state (10 atoms, 3×3×3 k-mesh): 21 s on 16 vCPUs (Intel Xeon).", "r²SCAN DFPT permittivity and Born charges with their ground state (10 atoms, 3×3×3 k-mesh, further k-points of its own for the field's response): 25 s on 4 vCPUs (AMD EPYC).", "Together these used 7.3 vCPU-minutes."]}}